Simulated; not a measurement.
{"series": "infrared bands: on bare monoclinic HfO₂(-111): SiMe₃L dissociates at its bond to L", "what_changes": "the ligand L", "about": "These values are gathered from the members' own records, and the series may have further members that aren't given here. A pair of members is compared in the methods that have both. The methods disagree on it if two put it in opposite orders, each by more than any stated margin, and it's otherwise too close to tell if one is within that margin. Signs are counted likewise. A percentage is null where the mean size is within the margin. Agreement between methods doesn't show that they're right.", "quantities": [{"quantity": "the harmonic wavenumber of the mean C–H stretch of CH₃ on M, after the step, in cm⁻¹", "methods_and_checks": ["Plane-wave PAW DFT on slabs in VASP 6.6.1, with each method's force constants at its own minimum, for the atoms around the named group alone. In the quantity's name, M stands for an added group's central atom, A for one of the face's own atoms other than C, N, O or a chalcogen, and Hal for a halogen. A mean is over r²SCAN+rVV10's modes of that motion, by our code's assignment, whatever their phase or intensity, so neither it nor a highest mode need be where a member's band peaks. The other methods' modes are matched to those. Anharmonicity, which these values lack, lowers a stretch of H by about 4%, or more if it's hydrogen-bonded. Against 27 measured bands of groups on oxides and nitrides, mostly as powders or films, r²SCAN+rVV10's wavenumbers (with anharmonicity for stretches of H, and otherwise harmonic) are a median 1.5% off, or 27 cm⁻¹, with 11 too high. 25 are within 6%, and the worst is 9% off. Of 24 differences of 20 cm⁻¹ or more between like bands, 19 have the right sign, and their median error is 60%. 2 more measured bands couldn't be matched with a calculated one. 1 hadn't finished, and couldn't turn the verdict. That missed our marks, which were a median of 2.5%, nine in ten within 6%, four signs in five, and differences to 50%."], "members": [{"member": "Cl", "note": "Here it's the mean C–H stretch of CH₃ on Si. Its own record lists a doubt.", "r²SCAN+rVV10": 3056.0, "rev-vdW-DF2": 2977.0, "PBEsol": 2991.0}, {"member": "NMe₂", "note": "Here it's the mean C–H stretch of CH₃ on Si.", "r²SCAN+rVV10": 3064.0, "rev-vdW-DF2": 2984.0, "PBEsol": 3003.0}], "agreement": {"margin": 10.0, "all methods": {"on_each_member's_sign": {"agree": 2, "disagree": 0}, "on_each_pair's_order": {"agree": 0, "disagree": 0, "too_close_to_tell": 1}}, "rev-vdW-DF2 against r²SCAN+rVV10": {"on_each_member's_sign": {"agree": 2, "disagree": 0}, "on_each_pair's_order": {"agree": 0, "disagree": 0, "too_close_to_tell": 1}, "mean_difference": -79.5, "mean_absolute_difference_as_percent_of_the_mean_size": 2.6, "mean_absolute_difference_in_changes_between_members_as_percent_of_their_mean_size": null}, "PBEsol against r²SCAN+rVV10": {"on_each_member's_sign": {"agree": 2, "disagree": 0}, "on_each_pair's_order": {"agree": 0, "disagree": 0, "too_close_to_tell": 1}, "mean_difference": -63.0, "mean_absolute_difference_as_percent_of_the_mean_size": 2.1, "mean_absolute_difference_in_changes_between_members_as_percent_of_their_mean_size": null}}}, {"quantity": "the harmonic wavenumber of the mean umbrella of CH₃ on M, after the step, in cm⁻¹", "methods_and_checks": ["Plane-wave PAW DFT on slabs in VASP 6.6.1, with each method's force constants at its own minimum, for the atoms around the named group alone. In the quantity's name, M stands for an added group's central atom, A for one of the face's own atoms other than C, N, O or a chalcogen, and Hal for a halogen. A mean is over r²SCAN+rVV10's modes of that motion, by our code's assignment, whatever their phase or intensity, so neither it nor a highest mode need be where a member's band peaks. The other methods' modes are matched to those. Anharmonicity, which these values lack, lowers a stretch of H by about 4%, or more if it's hydrogen-bonded. Against 27 measured bands of groups on oxides and nitrides, mostly as powders or films, r²SCAN+rVV10's wavenumbers (with anharmonicity for stretches of H, and otherwise harmonic) are a median 1.5% off, or 27 cm⁻¹, with 11 too high. 25 are within 6%, and the worst is 9% off. Of 24 differences of 20 cm⁻¹ or more between like bands, 19 have the right sign, and their median error is 60%. 2 more measured bands couldn't be matched with a calculated one. 1 hadn't finished, and couldn't turn the verdict. That missed our marks, which were a median of 2.5%, nine in ten within 6%, four signs in five, and differences to 50%."], "members": [{"member": "Cl", "note": "Here it's the mean umbrella of CH₃ on Si. Its own record lists a doubt.", "r²SCAN+rVV10": 1263.0, "rev-vdW-DF2": 1235.0, "PBEsol": 1206.0}, {"member": "NMe₂", "note": "Here it's the mean umbrella of CH₃ on Si.", "r²SCAN+rVV10": 1262.0, "rev-vdW-DF2": 1233.0, "PBEsol": 1205.0}], "agreement": {"margin": 10.0, "all methods": {"on_each_member's_sign": {"agree": 2, "disagree": 0}, "on_each_pair's_order": {"agree": 0, "disagree": 0, "too_close_to_tell": 1}}, "rev-vdW-DF2 against r²SCAN+rVV10": {"on_each_member's_sign": {"agree": 2, "disagree": 0}, "on_each_pair's_order": {"agree": 0, "disagree": 0, "too_close_to_tell": 1}, "mean_difference": -28.5, "mean_absolute_difference_as_percent_of_the_mean_size": 2.3, "mean_absolute_difference_in_changes_between_members_as_percent_of_their_mean_size": null}, "PBEsol against r²SCAN+rVV10": {"on_each_member's_sign": {"agree": 2, "disagree": 0}, "on_each_pair's_order": {"agree": 0, "disagree": 0, "too_close_to_tell": 1}, "mean_difference": -57.0, "mean_absolute_difference_as_percent_of_the_mean_size": 4.5, "mean_absolute_difference_in_changes_between_members_as_percent_of_their_mean_size": null}}}, {"quantity": "the harmonic wavenumber of the highest heavy-atom stretch of O on two A and M, after the step, in cm⁻¹", "methods_and_checks": ["Plane-wave PAW DFT on slabs in VASP 6.6.1, with each method's force constants at its own minimum, for the atoms around the named group alone. In the quantity's name, M stands for an added group's central atom, A for one of the face's own atoms other than C, N, O or a chalcogen, and Hal for a halogen. A mean is over r²SCAN+rVV10's modes of that motion, by our code's assignment, whatever their phase or intensity, so neither it nor a highest mode need be where a member's band peaks. The other methods' modes are matched to those. Anharmonicity, which these values lack, lowers a stretch of H by about 4%, or more if it's hydrogen-bonded. Against 27 measured bands of groups on oxides and nitrides, mostly as powders or films, r²SCAN+rVV10's wavenumbers (with anharmonicity for stretches of H, and otherwise harmonic) are a median 1.5% off, or 27 cm⁻¹, with 11 too high. 25 are within 6%, and the worst is 9% off. Of 24 differences of 20 cm⁻¹ or more between like bands, 19 have the right sign, and their median error is 60%. 2 more measured bands couldn't be matched with a calculated one. 1 hadn't finished, and couldn't turn the verdict. That missed our marks, which were a median of 2.5%, nine in ten within 6%, four signs in five, and differences to 50%."], "members": [{"member": "Cl", "note": "Here it's the highest heavy-atom stretch of O on two Hf and Si. Its own record lists a doubt.", "r²SCAN+rVV10": 880.0, "rev-vdW-DF2": 847.0, "PBEsol": 847.0}, {"member": "NMe₂", "note": "Here it's the highest heavy-atom stretch of O on two Hf and Si.", "r²SCAN+rVV10": 899.0, "rev-vdW-DF2": 866.0, "PBEsol": 861.0}], "agreement": {"margin": 10.0, "all methods": {"on_each_member's_sign": {"agree": 2, "disagree": 0}, "on_each_pair's_order": {"agree": 1, "disagree": 0}}, "rev-vdW-DF2 against r²SCAN+rVV10": {"on_each_member's_sign": {"agree": 2, "disagree": 0}, "on_each_pair's_order": {"agree": 1, "disagree": 0}, "mean_difference": -33.0, "mean_absolute_difference_as_percent_of_the_mean_size": 3.7, "mean_absolute_difference_in_changes_between_members_as_percent_of_their_mean_size": 0.0}, "PBEsol against r²SCAN+rVV10": {"on_each_member's_sign": {"agree": 2, "disagree": 0}, "on_each_pair's_order": {"agree": 1, "disagree": 0}, "mean_difference": -35.5, "mean_absolute_difference_as_percent_of_the_mean_size": 4.0, "mean_absolute_difference_in_changes_between_members_as_percent_of_their_mean_size": 26.3}}}]}